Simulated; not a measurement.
{"formula": "ZrGe", "space_group": "Fm-3m", "property": "plasma frequency and Fermi velocity", "method": {"name": "r²SCAN", "program": "The DFT code and BoltzTraP2 26.3.1", "known_error": "In our tests on 28 metals, its plasma frequencies missed the measured ones by 13% in the median and were mostly too high, most of all in the magnets Fe and FeSn, at 1.7 and 2.6 times the measured."}, "notes": ["BoltzTraP2 interpolated the bands from 413 irreducible k-points. The sums over the Fermi surface are at 300 K, without spin–orbit coupling. The plasma frequency is Drude's, unscreened. All electrons are taken to have one mean free path λ, which isn't calculated. Correlations that make electrons heavier are left out."], "caution": "The crystal's structure or ground state is in some doubt; see the notes after the results.", "values": {"plasma_frequency_eV": 2.71, "rms_fermi_velocity_1e5_m_per_s": 5.43, "resistivity_times_mean_free_path_1e-16_ohm_m2": 37.8}, "structure": {"cell": {"a": 5.471}, "sites": [["Zr", "4a", 0, 0, 0], ["Ge", "4b", 0.5, 0.5, 0.5]], "relaxed_in": "r²SCAN", "starting_structure": "a calculated one from the Alexandria database"}, "ground_state": {"method": "r²SCAN", "program": "dft", "energy_above_hull_meV_per_atom": 20, "magnetic_order": "none"}, "notes_on_the_results": {"notes": ["On their own k-mesh, these sums have 0.20 states per eV and atom at the Fermi level.", "The remaining notes are on the crystal's structure and ground state.", "The crystal lies 20 meV per atom above another structure of this formula, one from the Materials Project in space group Pnma."]}, "run_times": {"this_property": ["r²SCAN single point with band energies, 5 runs (2 atoms, 10×10×10 k-mesh): from 6 s (bands at 72 k-points) to 7 s (bands at 320 k-points) on 4 vCPUs (AMD EPYC), summing to 33 s.", "BoltzTraP2, band interpolation and Boltzmann transport, 3 runs (2 atoms, 4 bands): from 7 s (72 irreducible k-points) to 9 s (413 irreducible k-points) on 4 vCPUs (Intel Xeon), summing to 24 s.", "Together these used 3.8 vCPU-minutes."]}}